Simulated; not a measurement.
{"formula": "Ba3Sr5MnTi7O24", "space_group": "Cm", "property": "orbital make-up of the electronic states", "method": {"name": "r²SCAN+U (U = 1.7 eV on Mn and 1.4 eV on Ti), with Löwdin's projections of the states", "program": "our DFT code", "known_error": "In our tests on eleven compounds of Cr to Ni, VASP's U, which acts on other orbitals than our DFT code's, gave the d states 1 to 9 points more of the valence edge, in one made the lowest empty state another band's, and moved the d states' centre up by up to 0.4 eV and the anion's p down by up to 0.6 in the five where those were compared, while another choice of orbitals often changes a share by 10 to 60% of itself."}, "notes": ["Our DFT code projects the states on free atoms' orbitals, made orthogonal by Löwdin's method, and our own script averages over energy, so counts and shares are approximate.", "A shell's centre is the mean energy of the middle 80% of its filled states, over all its element's atoms, and its marks are the means around their 10% and 90% points. Its count includes its share of the bonds, so a formally empty shell has one too.", "What a shell has below the lowest energy that is counted, as in the 2s bands of N, O and F, is left out, so its count can be short.", "Energies are from the valence-band top, and states are counted down to −12 eV, or −17 for Ba 5p. A shell may have gaps between its marks, so its centre is a mean and needn't be a level. Weight in a distant band can pull a mark far out, and the centre too.", "The U lowers the filled states of the shell that it acts on and raises the empty ones, so these figures depend on its size.", "The shares of the highest filled and the lowest empty state are means over any states that are degenerate with them. Those within 0.3 eV can differ, since a flatter band nearby can outweigh that state.", "The rest of the states lies in shells that aren't named, such as most elements' outer s, or in no orbital, as between the atoms. Most metals' empty p shells aren't projected on, so their neighbours' counts and shares take in part of that weight.", "The empty d shells of Ba and Sr are projected on for the shares, and not for the counts.", "The d shells of Ba and Sr are wide enough to take in part of the neighbours' states, so their weight in the filled states can be too high.", "These states are calculated without spin–orbit coupling, which would split Ba 5p.", "The remaining notes are on the crystal's structure and ground state.", "In our tests on oxides, the gap in r²SCAN with a U missed measured ones by 0.5 eV on average, and was about as often too wide as too narrow.", "r²SCAN+U can choose the wrong magnetic order, or give one to a crystal that really has none."], "structure": {"cell": {"a": 11.121, "b": 11.115, "c": 7.882, "beta": 89.94}, "sites": [["Ba", "2a", 0, 0, 0], ["Ba", "4b", 0.2473, 0.2482, -0.0009], ["Sr", "2a", -0.002, 0, 0.494], ["Sr", "2a", 0.4966, 0, 0.4961], ["Sr", "2a", 0.4945, 0, -0.0036], ["Sr", "4b", 0.2463, 0.2493, 0.4949], ["Mn", "2a", 0.2479, 0, 0.25], ["Ti", "2a", 0.2472, 0, 0.7369], ["Ti", "2a", 0.7447, 0, 0.2476], ["Ti", "2a", 0.7446, 0, 0.7409], ["Ti", "4b", 0.4951, 0.2476, 0.2487], ["Ti", "4b", 0.4957, 0.2492, 0.7409], ["O", "2a", 0.2513, 0, 0.4978], ["O", "2a", 0.253, 0, 0.0093], ["O", "2a", 0.7459, 0, 1.0043], ["O", "2a", 0.7492, 0, 0.5019], ["O", "4b", 0.1232, 0.3761, 0.2581], ["O", "4b", 0.1234, 0.3764, 0.7464], ["O", "4b", 0.1257, 0.125, 0.7431], ["O", "4b", 0.1275, 0.1226, 0.2593], ["O", "4b", 0.3745, 0.3738, 0.2587], ["O", "4b", 0.3748, 0.3739, 0.7448], ["O", "4b", 0.3744, 0.122, 0.2568], ["O", "4b", 0.376, 0.123, 0.7463], ["O", "4b", 0.4991, 0.2461, 1.0038], ["O", "4b", 0.4997, 0.2484, 0.5011]], "relaxed_in": "r²SCAN+U (U = 1.7 eV on Mn and 1.4 eV on Ti)", "starting_structure": "a calculated one from the Materials Project"}, "values": {"filled_shells": {"Ba 5p": {"electrons_per_atom": 5.9, "centre_eV": -10.12, "lower_mark_eV": -10.4, "upper_mark_eV": -7.9}, "Mn 3d": {"electrons_per_atom": 4.8, "centre_eV": -4.04, "lower_mark_eV": -5.0, "upper_mark_eV": -1.2}, "Ti 3d": {"electrons_per_atom": 1.9, "centre_eV": -3.24, "lower_mark_eV": -4.3, "upper_mark_eV": -1.6}, "O 2p": {"electrons_per_atom": 5.1, "centre_eV": -2.21, "lower_mark_eV": -4.1, "upper_mark_eV": -0.6}}, "shares_within_0.3_eV_of_the_valence_band_top_percent": {"O 2p": 97, "Sr 4d": 1, "Ba 5d": 1, "the rest": 1}, "shares_within_0.3_eV_of_the_conduction_band_bottom_percent": {"Mn 3d": 48, "O 2p": 29, "Ti 3d": 14, "the rest": 8}, "shares_of_the_highest_filled_state_percent": {"O 2p": 99, "the rest": 1}, "shares_of_the_lowest_empty_state_percent": {"Mn 3d": 51, "O 2p": 25, "Ti 3d": 15, "the rest": 9}}, "ground_state": {"method": "r²SCAN+U", "program": "our DFT code", "energy_above_hull_meV_per_atom": 14, "magnetic_order": "antiferromagnetic"}, "notes_on_the_results": {"notes": ["The highest energy at which Ba 5p holds most of the states is −9.79 eV, and the next band begins 4.65 eV above that."]}, "run_times": {"this_property": ["Our DFT code, r²SCAN+U single point with density of states, 2 runs (80 atoms, 48 k-points, 294-point k-mesh for the density of states, spin-polarised): 32 to 36 min each on 16 vCPUs (AMD EPYC).", "Of these, the runs added for the analysis of the shells (methods run: r²SCAN+U) used 9.5 vCPU-hours.", "Of these, the runs added for the analysis of the band edges (methods run: r²SCAN+U) used 8.6 vCPU-hours.", "A calculation may also rest on runs that weren't added for it."]}}